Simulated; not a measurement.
{"formula": "Rb3V5O14", "space_group": "P31m", "property": "band gap under pressure", "method": {"name": "r²SCAN, from cells of slightly less and more volume with the shape and atoms relaxed, at 0 K", "program": "dft", "known_error": "In our tests of r²SCAN on nine mostly stiff crystals without moments, the gap's dE/d ln V was on average 1.0 eV from the measured one and its dE/dP 7 meV per GPa, though a soft crystal's error per GPa can be many times that."}, "notes": ["The remaining notes are on the crystal's structure and ground state.", "In our tests on thirteen oxides of pentavalent V, the gap in r²SCAN was from 13% narrower than the measured one to 30% wider, and more often wider."], "caution": "Some of these results are doubtful; see the notes after them.", "values": {"gap_slope_with_pressure_meV_per_GPa": 17.0, "gap_slope_with_log_volume_eV": -0.44, "least_direct_gap_slope_with_log_volume_eV": -0.42, "hydrostatic_bulk_modulus_GPa": 25.7}, "structure": {"cell": {"a": 8.657, "c": 5.373}, "sites": [["Rb", "3c", 0.3855, 0, 0], ["V", "2b", "1/3", "2/3", 0.4774], ["V", "3c", 0.7701, 0, 0.4939], ["O", "2b", "1/3", "2/3", 0.7801], ["O", "3c", 0.1676, 0, 0.4336], ["O", "3c", 0.7461, 0, 0.789], ["O", "6d", 0.1688, 0.7081, 0.3667]], "relaxed_in": "r²SCAN", "starting_structure": "a measured one from the Crystallography Open Database"}, "ground_state": {"method": "r²SCAN", "program": "dft", "energy_above_hull_meV_per_atom": 0, "band_gap_eV": 2.42, "magnetic_order": "none"}, "notes_on_the_results": {"notes": ["With 2% less and more volume (steps of 0.02 in ln V), and the shape and atoms relaxed, the pressure changes by +0.53 and −0.50 GPa, which is a bulk modulus of 25.7 GPa. Each 1% of volume changes a by 0.03% and c by 0.95%.", "The r²SCAN gap changes by +9 meV when squeezed and by −9 meV when stretched, so dE/d ln V is −0.44 eV and dE/dP is 17.0 meV per GPa.", "The least direct gap changes by +9 meV when squeezed and by −8 meV when stretched, so its dE/d ln V is −0.42 eV and its dE/dP is 16.4 meV per GPa.", "A slope of under 1 eV in the volume is within the method's error, so even its sign is unsure."]}, "run_times": {"this_property": ["r²SCAN relaxation in a fixed cell, 5 runs (22 atoms, 175 k-points): from 16 s (2 steps) to 38 s (7 steps) on 16 vCPUs (AMD EPYC), summing to 2.6 min.", "r²SCAN single point with band energies, 3 runs (22 atoms, 45 k-points, bands at 35 k-points): 12 to 14 s each on 16 vCPUs (AMD EPYC), summing to 38 s.", "Together these used 53 vCPU-minutes."]}}